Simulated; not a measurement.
{"stack_from_the_bottom_up": "CoSi(001) | 7 atomic planes of N-terminated rock-salt TaN(111) | CoSi(001)", "subject": "The electrical resistance and the adhesion of a thin crystalline layer between two conductors, as at the floor of a via in a chip's wiring.", "series": ["Conductors on both sides of 7 atomic planes of N-terminated rock-salt TaN(111) (what changes is the conductor, and with it the match of the lattices)", "Liners between two crystals of CoSi(001) (what changes is the liner, which is one sheet, a film of about 1 nm, or a few such films)"], "method": {"structure": "Plane-wave PAW r²SCAN in our DFT code, at 0 K, with a smooth cutoff centred on 510 eV and no spin–orbit coupling. The slab has 284 atoms and 97 Å², with vacuum beyond it and a dipole correction. Its crystals share one plane lattice, at which each bulk was relaxed along the normal. Each lead's outer planes keep that bulk's spacing, and the upper ones move as one block. The rest was relaxed with 10 k-points in the plane and 0.2 eV of Gaussian smearing, with spin. The candidate forms were ranked without spin, and only the lowest few were tried with it.", "search": "The search had two stages. In the first, the learned potentials PET-MAD-XS and PET-MAD tried 810 relaxations and short anneals. Those varied each crystal's translation and twin, and the number of each lead's atoms at its face (by whole formula units), which come from or go to its bulk. They kept only unmixed forms whose crystals stayed near their sites beneath their outermost atoms, of which r²SCAN relaxed 7. But this face of TaN can rebuild, so in the second stage it relaxed 17 starts that were made by a fixed rule. Under a perfect face of the conductor, one Ta atom of the outer plane, or about a third, two thirds or all of them, were lifted 1.9 Å, through the N plane. In another start that N plane was slipped sideways. Each was done at both of the film's faces. One more Ta was lifted in the first stage's lowest form, and in the second's for as long as that gained. A face that then had several out was tried with one fewer and with none. A slip that ended low was tried with the first stage's other counts of atoms too. On the relaxations' k-points the second stage's lowest ended 1.10 J/m² (90% of the least work that is given) under the first's, and the lowest on finer k-points is given. Each of those starts had one translation and twin, so a lower form may well exist, and no barrier to rebuilding was calculated. The quoted tests of the search, the relaxed depth and the occupations don't cover a rebuilt form such as this one. The faces' cuts, their orientation and the repeat were chosen, and no deeper mixing or reaction was tried.", "resistance": "Landauer transmission at zero bias between two semi-infinite perfect crystals, from plane-wave PAW DFT in our DFT code, in r²SCAN, PBEsol and LDA, all on one structure. The junction's potential comes from a slab of 504 atoms, with about 15 Å or more of each crystal, k-points that span 38 Å or more, Fermi–Dirac occupations at 300 K and no search for lower electronic states. Each crystal's potential comes from a bulk run of its own. The plane waves fade out smoothly around 510 eV in r²SCAN, 480 eV in PBEsol and 510 eV in LDA. The conductance per area, G, is averaged over the electrons' energies at 300 K, with the atoms at rest, and is summed over 838 inequivalent k-points in r²SCAN, which the program refined. With G₁ and G₂ the perfect crystals' ballistic conductances, the specific resistance is 1/G − (1/G₁ + 1/G₂)/2, a formula that takes the arriving electrons' directions to be randomised. G is both spins' sum, as if they mixed freely in the crystals. 1 fΩ m² is 10⁻¹⁵ Ω m².", "adhesion": "The work of adhesion parts two materials. A bare lead is left with a perfect, pure face, for which any atoms come from or go to its bulk, and a film stays on its other side. The film's lower face was relaxed bare both from its form in the stack and with its outer three planes put back on their sites. The first ended 1.37 J/m² (112% of that work) higher, and the second is used. The film's upper face was relaxed bare both from its form in the stack and with its outer three planes put back on their sites. The first ended 0.72 J/m² (52% of that work) higher, and the second is used. Each half keeps the stack's plane lattice, and was shaken and relaxed by r²SCAN, with no search for reconstructions. The energies are single points with 18 k-points and 0.15 eV of smearing, extrapolated to none, each with a search for lower electronic states, which tries other magnetic orders in r²SCAN only. PBEsol and RPBE use r²SCAN's structures, scaled evenly to their own mean volume of the two leads."}, "checks_and_errors": {"resistance": "This method missed its lab check. On sharp joins of 27 pairs of elemental metals, the main method differed from the resistances measured in cold, mostly sputtered multilayers by a factor of 1.8 on average, with 16 too high, and several off by over threefold. A magnet counted by a quarter of the sum of its two spins' resistances. Without the 4 pairs that mix most in those samples the mean factor was 1.6. Where two pairs' measurements differ by over 75%, it ordered them rightly 83% of the time. Through a layer of h-BN it was many orders of magnitude under the one measurement, whose transferred sheet may not have been in clean contact. We found no usable measurement for a conducting liner, a residue or a compound's join. As a second code, SIESTA with TBtrans repeated 88 of our smaller junctions in PBEsol, on the same structures and by the same formula. Of those, 53 had a liner or residue, and 81 were drawn at random. It gave no result on 2 more. It hadn't finished 2 more. Our DFT code's whole resistance differed from SIESTA's by a median 1.9%, and by at most 17%.", "adhesion": "Works of adhesion missed our lab check, on 12 similar pairs, nearly all with Cu. Clean cells at 0 K differed from the measurements, most of which were made hot, by 99% of their size on average (10 too high).", "our_tests_of_these_stacks": "In 12 stacks, longer leads with refined k-points moved the resistance by under 4%, but by 9% through graphene. In eight, denser k-points moved the work by under 1%. Relaxing 4 Å more of each lead moved the work by up to 3%, and the resistance by up to 4% in six joins and by 5, 9 and 21% through three crystalline films. In 11 such stacks drawn at random, a search of twice the effort from another seed found a form over 0.01 J/m² lower once, by 0.08 J/m². The match matters more: Mo(001) | TiN(001) | Mo(001) had about three times the resistance and twice the adhesion with Mo[100] along TiN[110], atom for atom, as with their cube axes aligned, at 8:9 cells. ", "limits": "The film has no vacancies or grain boundaries, and its atoms are at rest, so it lacks a real film's own resistivity, and its resistance needn't rise with its thickness. A real liner is often amorphous, off its formula or oxidised. A small repeat has no widely spaced misfit dislocations, and fixes the crystals' orientation and strain. Against most of our conductors the main method rebuilds this face of TaN, which can raise the resistance severalfold or more, while PBEsol often prefers it whole. A real interface needn't reach its lowest form, so the values are only a rough guide to one."}, "layers_in_r²SCAN": {"lower CoSi": {"crystal": "B20", "surface_cells": 5, "principal_strains_in_the_plane_percent": [1.4, 0.1], "strain_along_the_normal_percent": -0.6}, "TaN": {"crystal": "rock salt", "surface_cells": 12, "principal_strains_in_the_plane_percent": [-0.2, -2.7], "height_from_its_lowest_atom_to_its_highest_A": 9.3, "mean_and_largest_distance_of_an_atom_from_its_crystal's_site_A": [0.67, 2.21], "least_angle_between_its_closest_rows_of_metal_or_Si_atoms_and_those_of_the_crystal_below_deg": 7}, "upper CoSi": {"crystal": "B20", "surface_cells": 5, "principal_strains_in_the_plane_percent": [1.4, 0.1], "strain_along_the_normal_percent": -0.6, "least_angle_between_its_closest_rows_of_metal_or_Si_atoms_and_those_of_the_crystal_below_deg": 7}, "atoms_added_to_the_lower_and_the_upper_lead's_perfect_face": [0, 0]}, "resistance": {"by_method": {"PBEsol": {"specific_resistance_fOhm_m2": 76.4, "conductance_per_fOhm_m2": 0.01122, "perfect_crystal's_ballistic_conductance_per_fOhm_m2": 0.0787, "percent_of_channels_reflected": 85.7, "change_in_the_resistance_on_every_other_k_point_percent": 8.6}}, "range_across_methods_as_percent_of_their_mean": 87.6, "what_it_adds_to_a_via_of_10_by_10_nm_in_r²SCAN_ohm": 1640, "spin": "r²SCAN's resistance is with spin, and with moments of up to 0.9 μB at or near the film. Without spin the same structure has 102 fΩ m² (38% less), though that slab has about 15 Å of each crystal, k-points that span 57 Å and Fermi–Dirac occupations at 300 K. PBEsol and LDA lost those moments, which may be an artefact of r²SCAN, so the value without spin is the one to compare across methods.", "r²SCAN_without_spin": {"specific_resistance_fOhm_m2": 102, "conductance_per_fOhm_m2": 0.008563, "perfect_crystal's_ballistic_conductance_per_fOhm_m2": 0.0693, "percent_of_channels_reflected": 87.6, "program's_estimate_of_the_k_sum's_error_in_the_conductance_percent": 0.9, "doubts": ["Some of these results are doubtful; see the notes after them."], "notes_on_the_results": {"doubts": ["In r²SCAN: a crystal has few channels. "]}}}, "adhesion": {"lower CoSi | TaN": {"work_of_adhesion_J_m2": {"r²SCAN": 1.22, "PBEsol": 1.19, "RPBE": 0.85}, "work_functions_of_the_parted_faces_in_r²SCAN_eV": {"lower half": 4.64, "upper half": 5.28}}, "TaN | upper CoSi": {"work_of_adhesion_J_m2": {"r²SCAN": 1.38, "PBEsol": 1.33, "RPBE": 0.9}, "work_functions_of_the_parted_faces_in_r²SCAN_eV": {"lower half": 5.4, "upper half": 4.62}}}, "other_low_forms": [{"r²SCAN_energy_over_the_given_form_J_m2": 1.61, "PBEsol_single_point_energy_over_the_given_form_J_m2": 0.594, "RPBE_single_point_energy_over_the_given_form_J_m2": 1.67, "doubts": ["In r²SCAN: the program recommends a higher cutoff, though in four stacks with CoSi one that was 1.6 times as high changed PBEsol's resistance by under 0.3%.", "Some of these results are doubtful; see the notes after them."], "notes": ["It's the lowest relaxed form whose crystals are whole, and rebuilt ones that aren't listed may lie under it."], "notes_on_the_results": {"doubts": ["In r²SCAN: a crystal has few channels. "]}}], "with_copper_for_comparison": {"Cu(111) | 7 atomic planes of N-terminated rock-salt TaN(111) | Cu(111)": {"specific_resistance_fOhm_m2": {"r²SCAN": 22.6, "PBEsol": 15.2, "LAK": 30.4}, "least_work_of_adhesion_J_m2": {"r²SCAN": 1.38, "PBEsol": 1.23, "RPBE": 0.7}, "notes": ["Its TaN's face is rebuilt, and its lowest whole form has 5.77 fΩ m² in r²SCAN.", "In r²SCAN a form that is only 0.026 J/m² higher has 0.23 times this resistance, so the value hangs on which of them forms.", "In r²SCAN its transmission changes by a factor of 1.6 within 0.1 eV of the Fermi level, so its resistance may be sensitive to the smearing and the functional."]}}, "bonds_and_charges_in_r²SCAN": {"lower CoSi | TaN": {"their_ranges_of_heights_A": [0.37, 1.72], "pairs_of_the_two_materials": {"Si-N": {"shortest_A": 1.88, "within_2.18_A": {"per_nm2": 1.0, "mean_A": 1.88}}, "Si-Ta": {"shortest_A": 2.56, "within_3.07_A": {"per_nm2": 12.3, "mean_A": 2.71}}, "Co-N": {"shortest_A": 2.05, "within_2.41_A": {"per_nm2": 2.1, "mean_A": 2.08}}, "Co-Ta": {"shortest_A": 2.5, "within_3.3_A": {"per_nm2": 15.4, "mean_A": 2.82}}}, "atoms_at_the_interface": {"lower CoSi": {"Co": {"atoms": 5, "mean_bader_charge_e": -0.47, "mean_hirshfeld_moment_muB": 0.36}, "Si": {"atoms": 5, "mean_bader_charge_e": 0.21, "mean_hirshfeld_moment_muB": -0.02}}, "TaN": {"N": {"atoms": 12, "mean_bader_charge_e": -1.59, "mean_hirshfeld_moment_muB": 0.0}, "Ta": {"atoms": 7, "mean_bader_charge_e": 2.08, "mean_hirshfeld_moment_muB": -0.02}}}}, "TaN | upper CoSi": {"their_ranges_of_heights_A": [1.61, 0.62], "pairs_of_the_two_materials": {"N-Si": {"shortest_A": 1.88, "within_2.18_A": {"per_nm2": 1.0, "mean_A": 1.88}}, "N-Co": {"shortest_A": 2.08, "within_2.41_A": {"per_nm2": 3.1, "mean_A": 2.09}}, "Ta-Si": {"shortest_A": 2.57, "within_3.07_A": {"per_nm2": 12.3, "mean_A": 2.72}}, "Ta-Co": {"shortest_A": 2.49, "within_3.3_A": {"per_nm2": 19.5, "mean_A": 2.84}}}, "atoms_at_the_interface": {"TaN": {"Ta": {"atoms": 8, "mean_bader_charge_e": 2.06, "mean_hirshfeld_moment_muB": 0.01}, "N": {"atoms": 12, "mean_bader_charge_e": -1.59, "mean_hirshfeld_moment_muB": 0.0}}, "upper CoSi": {"Co": {"atoms": 5, "mean_bader_charge_e": -0.47, "mean_hirshfeld_moment_muB": 0.15}, "Si": {"atoms": 5, "mean_bader_charge_e": 0.26, "mean_hirshfeld_moment_muB": 0.0}}}}, "the leads' deeper relaxed planes": {"lower CoSi": {"Co": {"atoms": 20, "mean_bader_charge_e": -0.49, "mean_hirshfeld_moment_muB": 0.06}, "Si": {"atoms": 20, "mean_bader_charge_e": 0.5, "mean_hirshfeld_moment_muB": -0.01}}, "upper CoSi": {"Co": {"atoms": 20, "mean_bader_charge_e": -0.49, "mean_hirshfeld_moment_muB": 0.03}, "Si": {"atoms": 20, "mean_bader_charge_e": 0.49, "mean_hirshfeld_moment_muB": 0.0}}}, "net_bader_charge_e_per_nm2": {"lower CoSi": -2.4, "TaN": 4.7, "upper CoSi": -2.3}}, "notes": ["In r²SCAN its transmission changes by a factor of 2.0 within 0.1 eV of the Fermi level, so its resistance may be sensitive to the smearing and the functional.", "At the TaN's face with the lower CoSi, 7 of the outer plane's 12 Ta atoms in a repeat lie 1.6 to 2.3 Å out from their sites, beyond the outer N plane's mean height. So that face is N-terminated only as it was cut. Beneath that N plane, one level of the TaN is crossed by only 15 Ta–N bonds under 2.6 Å, for the crystal's 36.", "At the TaN's face with the upper CoSi, 7 of the outer plane's 12 Ta atoms in a repeat lie 1.1 to 1.8 Å out from their sites, beyond the outer N plane's mean height. So that face is N-terminated only as it was cut. Beneath that N plane, one level of the TaN is crossed by only 17 Ta–N bonds under 2.6 Å, for the crystal's 36.", "The TaN is partly rebuilt, with its atoms 0.7 Å from its crystal's sites on average, and up to 2.2 Å.", "Its work is counted to the lower of two forms of the bare TaN, rebuilt or as cut, and so needn't be that of a quick cleavage. No cut within the TaN was tried, though one through its thinned Ta plane may well be weaker.", "In r²SCAN, PBEsol and LDA: a crystal has few channels. ", "In r²SCAN: the program recommends a higher cutoff, though in four stacks with CoSi one that was 1.6 times as high changed PBEsol's resistance by under 0.3%.", "In PBEsol and LDA: some or all of the moments that the run started with faded.", "The largest moment between the leads is 0.9 μB in r²SCAN, 0.0 μB in PBEsol and 0.0 μB in LDA.", "The TaN's first layer, whose spacing and charges are given, takes in any Ta that lies as far out as some of its N.", "r²SCAN found moments of up to 1.1 μB in the stack, 1.1 μB in the lower half of cut 1, 1.2 μB in the upper half of cut 1, 1.1 μB in the lower half of cut 2 and 1.1 μB in the upper half of cut 2, counting the slab's far faces.", "RPBE found moments of up to 0.6 μB in the stack, 0.6 μB in the lower half of cut 1, 0.7 μB in the upper half of cut 1, 0.6 μB in the lower half of cut 2 and 0.6 μB in the upper half of cut 2, counting the slab's far faces."], "structure": {"about": "The relaxed slab. Its first 40 atoms and its next 40 are perfect crystal, which the lower and the upper lead continue.", "cell_A": [[6.2043, 0.0, 0.0], [-3.1022, 15.7141, 0.0], [0.0, 0.0, 44.0]], "atoms_A": [["Co", 4.52, 5.632, 8.275], ["Co", 1.418, 2.489, 8.275], ["Co", 1.418, 15.061, 8.275], ["Co", -1.684, 11.918, 8.275], ["Co", 1.418, 8.775, 8.275], ["Si", 3.62, 7.788, 8.231], ["Si", 0.518, 4.645, 8.231], ["Si", 3.62, 1.503, 8.231], ["Si", -2.585, 14.074, 8.231], ["Si", 0.518, 10.931, 8.231], ["Si", -0.061, 7.204, 7.413], ["Si", 3.041, 4.061, 7.413], ["Si", -0.061, 0.918, 7.413], ["Si", -0.061, 13.489, 7.413], ["Si", 3.041, 10.347, 7.413], ["Co", -1.031, 9.431, 7.364], ["Co", 2.071, 6.288, 7.364], ["Co", 5.173, 3.145, 7.364], ["Co", 2.071, 0.002, 7.364], ["Co", 2.071, 12.573, 7.364], ["Co", 4.269, 7.199, 6.096], ["Co", 1.167, 4.056, 6.096], ["Co", 4.269, 0.913, 6.096], ["Co", -1.935, 13.484, 6.096], ["Co", 1.167, 10.341, 6.096], ["Si", 5.17, 5.043, 6.052], ["Si", 2.068, 1.9, 6.052], ["Si", 2.068, 14.471, 6.052], ["Si", -1.035, 11.328, 6.052], ["Si", 2.068, 8.185, 6.052], ["Si", -0.456, 8.77, 5.234], ["Si", 2.646, 5.627, 5.234], ["Si", -0.456, 2.484, 5.234], ["Si", -0.456, 15.055, 5.234], ["Si", 2.646, 11.913, 5.234], ["Co", 0.514, 6.543, 5.185], ["Co", 3.616, 3.4, 5.185], ["Co", 0.514, 0.257, 5.185], ["Co", 0.514, 12.829, 5.185], ["Co", 3.616, 9.686, 5.185], ["Co", 2.409, 2.343, 33.777], ["Co", -0.693, 5.486, 33.777], ["Co", 2.409, 8.629, 33.777], ["Co", -0.693, 11.771, 33.777], ["Co", 2.409, 14.914, 33.777], ["Si", 3.379, 0.116, 33.826], ["Si", 0.277, 3.259, 33.826], ["Si", 3.379, 6.402, 33.826], ["Si", 0.277, 9.545, 33.826], ["Si", 3.379, 12.687, 33.826], ["Si", 3.958, 3.843, 34.644], ["Si", 0.856, 6.986, 34.644], ["Si", 3.958, 10.129, 34.644], ["Si", 0.856, 13.272, 34.644], ["Si", 0.856, 0.701, 34.644], ["Co", 4.858, 1.687, 34.688], ["Co", 1.756, 4.83, 34.688], ["Co", -1.347, 7.973, 34.688], ["Co", 1.756, 11.116, 34.688], ["Co", -1.346, 14.259, 34.688], ["Co", 0.852, 15.169, 35.956], ["Co", 0.852, 2.598, 35.956], ["Co", 3.954, 5.741, 35.956], ["Co", 0.852, 8.884, 35.956], ["Co", -2.251, 12.027, 35.956], ["Si", 2.984, 1.682, 36.005], ["Si", -0.118, 4.825, 36.005], ["Si", 2.984, 7.968, 36.005], ["Si", -0.118, 11.111, 36.005], ["Si", 2.984, 14.253, 36.005], ["Si", 5.508, 1.098, 36.823], ["Si", 2.405, 4.241, 36.823], ["Si", -0.697, 7.383, 36.823], ["Si", 2.405, 10.526, 36.823], ["Si", -0.697, 13.669, 36.823], ["Co", 4.607, 3.254, 36.867], ["Co", 1.505, 6.397, 36.867], ["Co", -1.598, 9.539, 36.867], ["Co", 1.505, 12.682, 36.867], ["Co", 1.505, 0.111, 36.867], ["N", -2.843, 15.367, 17.715], ["N", 0.234, 15.345, 17.755], ["N", 1.706, 2.164, 17.826], ["N", 4.974, 2.287, 17.662], ["N", 3.292, 4.672, 18.089], ["N", 0.345, 4.847, 18.091], ["N", -1.438, 7.262, 16.728], ["N", 1.815, 7.413, 16.749], ["N", 0.617, 10.133, 16.934], ["N", 3.522, 9.883, 17.378], ["N", 1.857, 12.835, 17.405], ["N", -1.384, 12.867, 17.363], ["Ta", -1.324, 14.43, 18.868], ["Ta", 1.798, 14.486, 18.629], ["Ta", 3.37, 1.374, 17.009], ["Ta", 0.246, 1.297, 16.737], ["Ta", 4.982, 3.929, 18.881], ["Ta", 1.79, 3.639, 19.108], ["Ta", 0.232, 6.07, 16.594], ["Ta", 3.327, 5.805, 16.58], ["Ta", 1.91, 9.111, 18.317], ["Ta", -1.13, 9.241, 16.371], ["Ta", 3.378, 11.751, 16.698], ["Ta", 0.245, 12.133, 16.549], ["N", 1.837, 0.242, 20.211], ["N", 4.887, 0.17, 20.273], ["N", 3.312, 2.943, 20.368], ["N", 0.181, 2.936, 20.249], ["N", 4.853, 5.258, 20.47], ["N", 1.81, 5.198, 20.559], ["N", 0.361, 8.075, 19.582], ["N", 3.267, 8.118, 19.652], ["N", 1.796, 10.614, 19.645], ["N", -1.321, 10.82, 19.896], ["N", 3.31, 13.482, 19.922], ["N", 0.272, 13.455, 19.825], ["Ta", 0.186, 14.932, 21.442], ["Ta", -2.861, 15.122, 21.376], ["Ta", 4.837, 1.98, 21.239], ["Ta", 1.768, 1.755, 21.567], ["Ta", 0.2, 4.77, 21.862], ["Ta", 3.295, 4.605, 22.078], ["Ta", 1.815, 7.131, 20.773], ["Ta", -1.311, 7.248, 20.579], ["Ta", 3.352, 10.021, 20.938], ["Ta", 0.212, 9.967, 20.823], ["Ta", -1.243, 12.474, 21.074], ["Ta", 1.756, 12.626, 21.074], ["N", 3.37, 0.988, 22.604], ["N", 0.176, 1.09, 22.74], ["N", 4.952, 3.501, 22.592], ["N", 1.638, 3.515, 22.608], ["N", 0.199, 6.762, 22.01], ["N", 3.403, 6.641, 22.127], ["N", 1.806, 8.974, 22.01], ["N", -1.305, 8.899, 21.908], ["N", 3.335, 11.601, 22.202], ["N", 0.289, 11.524, 21.974], ["N", -1.429, 14.045, 22.517], ["N", 1.822, 14.115, 22.581], ["Ta", 4.832, 0.222, 23.819], ["Ta", 1.763, 0.303, 25.667], ["Ta", 0.119, 3.065, 24.25], ["Ta", 3.517, 3.23, 25.624], ["Ta", 1.731, 5.812, 25.459], ["Ta", 4.866, 5.841, 24.962], ["Ta", 3.355, 8.33, 23.308], ["Ta", 0.358, 8.268, 23.425], ["Ta", -1.215, 10.03, 25.49], ["Ta", 1.799, 10.687, 25.494], ["Ta", 0.082, 13.107, 25.665], ["Ta", 3.388, 13.02, 23.7], ["N", 4.752, 1.919, 24.891], ["N", 1.695, 2.197, 25.123], ["N", 0.313, 5.071, 24.056], ["N", 3.219, 4.844, 24.303], ["N", 1.832, 7.421, 24.433], ["N", -1.242, 7.803, 24.614], ["N", 3.271, 9.9, 24.508], ["N", 0.357, 10.014, 24.332], ["N", -1.621, 12.136, 25.125], ["N", 1.672, 12.485, 24.745], ["N", 0.336, 15.058, 25.22], ["N", -2.87, 14.833, 25.196], ["Co", 4.372, 7.203, 14.718], ["Co", 1.161, 4.178, 14.845], ["Co", 4.352, 0.854, 14.771], ["Co", -1.968, 13.433, 14.782], ["Co", 1.06, 10.236, 14.881], ["Si", 5.14, 4.869, 14.744], ["Si", 2.083, 1.823, 14.757], ["Si", 2.079, 14.441, 14.764], ["Si", -1.163, 11.211, 14.614], ["Si", 2.051, 8.012, 14.981], ["Si", -0.422, 8.728, 13.893], ["Si", 2.665, 5.65, 13.984], ["Si", -0.401, 2.512, 14.155], ["Si", -0.391, 15.057, 14.147], ["Si", 2.593, 11.879, 14.101], ["Co", 0.542, 6.522, 13.823], ["Co", 3.606, 3.38, 13.933], ["Co", 0.558, 0.221, 13.917], ["Co", 0.477, 12.794, 13.996], ["Co", 3.533, 9.592, 13.999], ["Co", 4.535, 5.639, 12.622], ["Co", 1.407, 2.483, 12.651], ["Co", 1.417, 15.062, 12.614], ["Co", -1.718, 11.926, 12.604], ["Co", 1.446, 8.759, 12.649], ["Si", 3.637, 7.8, 12.59], ["Si", 0.536, 4.617, 12.613], ["Si", 3.644, 1.503, 12.621], ["Si", -2.594, 14.078, 12.599], ["Si", 0.516, 10.928, 12.608], ["Si", -0.057, 7.207, 11.753], ["Si", 3.046, 4.039, 11.807], ["Si", -0.067, 0.927, 11.813], ["Si", -0.076, 13.498, 11.807], ["Si", 3.023, 10.334, 11.809], ["Co", -1.039, 9.444, 11.727], ["Co", 2.101, 6.313, 11.727], ["Co", 5.187, 3.153, 11.736], ["Co", 2.089, 0.015, 11.743], ["Co", 2.056, 12.565, 11.767], ["Co", 4.267, 7.19, 10.454], ["Co", 1.181, 4.046, 10.464], ["Co", 4.27, 0.908, 10.463], ["Co", -1.941, 13.487, 10.458], ["Co", 1.171, 10.342, 10.46], ["Si", 5.181, 5.031, 10.412], ["Si", 2.072, 1.892, 10.425], ["Si", 2.067, 14.461, 10.422], ["Si", -1.031, 11.33, 10.409], ["Si", 2.071, 8.19, 10.405], ["Si", -0.456, 8.774, 9.603], ["Si", 2.649, 5.613, 9.602], ["Si", -0.452, 2.475, 9.612], ["Si", -0.453, 15.051, 9.613], ["Si", 2.646, 11.913, 9.617], ["Co", 0.517, 6.545, 9.551], ["Co", 3.622, 3.393, 9.556], ["Co", 0.515, 0.253, 9.559], ["Co", 0.515, 12.83, 9.562], ["Co", 3.616, 9.684, 9.554], ["Co", 0.795, 15.148, 27.277], ["Co", 1.077, 2.639, 27.063], ["Co", 3.881, 5.742, 27.258], ["Co", 0.923, 8.913, 27.37], ["Co", -2.104, 12.045, 27.148], ["Si", 3.2, 1.591, 27.59], ["Si", -0.206, 4.768, 27.079], ["Si", 3.022, 7.929, 27.315], ["Si", 0.052, 11.069, 27.471], ["Si", 2.998, 14.297, 26.968], ["Si", 5.584, 1.088, 27.932], ["Si", 2.358, 4.254, 28.007], ["Si", -0.701, 7.339, 27.926], ["Si", 2.537, 10.507, 28.059], ["Si", -0.765, 13.66, 28.11], ["Co", 4.665, 3.251, 28.158], ["Co", 1.49, 6.394, 28.138], ["Co", -1.556, 9.465, 28.122], ["Co", 1.578, 12.728, 28.036], ["Co", 1.477, 0.081, 28.129], ["Co", 2.383, 2.354, 29.475], ["Co", -0.702, 5.49, 29.359], ["Co", 2.454, 8.622, 29.47], ["Co", -0.685, 11.751, 29.459], ["Co", 2.406, 14.903, 29.354], ["Si", 3.364, 0.064, 29.506], ["Si", 0.302, 3.263, 29.411], ["Si", 3.364, 6.42, 29.461], ["Si", 0.305, 9.509, 29.491], ["Si", 3.394, 12.679, 29.405], ["Si", 3.953, 3.852, 30.259], ["Si", 0.839, 6.997, 30.265], ["Si", 3.985, 10.122, 30.284], ["Si", 0.879, 13.27, 30.232], ["Si", 0.818, 0.709, 30.271], ["Co", 4.855, 1.669, 30.308], ["Co", 1.723, 4.843, 30.303], ["Co", -1.338, 7.959, 30.338], ["Co", 1.782, 11.123, 30.29], ["Co", -1.373, 14.259, 30.314], ["Co", 0.856, 15.148, 31.596], ["Co", 0.845, 2.611, 31.596], ["Co", 3.959, 5.73, 31.576], ["Co", 0.86, 8.884, 31.619], ["Co", -2.247, 12.031, 31.587], ["Si", 2.986, 1.678, 31.646], ["Si", -0.122, 4.819, 31.632], ["Si", 2.992, 7.958, 31.654], ["Si", -0.099, 11.104, 31.648], ["Si", 2.983, 14.243, 31.637], ["Si", 5.509, 1.098, 32.443], ["Si", 2.404, 4.239, 32.441], ["Si", -0.689, 7.379, 32.454], ["Si", 2.414, 10.529, 32.443], ["Si", -0.695, 13.662, 32.454], ["Co", 4.604, 3.248, 32.493], ["Co", 1.506, 6.389, 32.5], ["Co", -1.595, 9.535, 32.504], ["Co", 1.51, 12.678, 32.488], ["Co", 1.499, 0.108, 32.496]]}, "run_times": ["r²SCAN relaxation of a bulk crystal, in our DFT code, 2 runs (2 to 8 atoms): 6 to 12 s each on 8 vCPUs (AMD EPYC).", "r²SCAN relaxation of the bulk crystals on their common plane lattice, in our DFT code (8 atoms): 77 s on 16 vCPUs (AMD EPYC).", "search for the stack's forms with the learned potentials PET-MAD-XS and PET-MAD, 4 runs (284 atoms): 2,443 to 3,092 s each on 16 vCPUs (AMD EPYC, Intel Xeon).", "r²SCAN relaxation of the stack, in our DFT code, 5 runs (280 to 286 atoms): 83 to 215 s each on one H200.", "r²SCAN relaxation of the stack, in our DFT code, 21 runs (282 to 284 atoms): 89 to 411 s each on one H100.", "r²SCAN relaxation of the stack, in our DFT code, which ended unfinished (282 atoms): 526 s on one H200.", "r²SCAN single point of a strained bulk crystal, in our DFT code (8 atoms): 127 s on 16 vCPUs (AMD EPYC).", "r²SCAN relaxation of the stack, in our DFT code, which ended unfinished, 4 runs (284 atoms): 446 to 510 s each on one H100.", "r²SCAN single point, in our DFT code, 12 runs (100 to 284 atoms): 201 to 2,388 s each on one H100.", "r²SCAN relaxation of one of the parted halves, in our DFT code, 10 runs (100 to 184 atoms): 14 to 131 s each on one H100.", "r²SCAN single point, in our DFT code, in which at least one calculation stopped for want of memory, 2 runs: 800 to 1,165 s each on 16 vCPUs (AMD EPYC, Intel Xeon).", "PBEsol relaxation of a bulk crystal, in our DFT code (8 atoms): 13 s on 16 vCPUs (AMD EPYC).", "PBEsol single point, in our DFT code, 6 runs (100 to 284 atoms): 42 to 222 s each on one H100.", "RPBE relaxation of a bulk crystal, in our DFT code (8 atoms): 17 s on 16 vCPUs (AMD EPYC).", "RPBE single point, in our DFT code, 6 runs (100 to 284 atoms): 37 to 193 s each on one H100.", "transmission in our DFT code, with no result as it ran out of memory, 4 runs: 265 to 797 s each on one H100.", "r²SCAN transmission in our DFT code, in which at least one calculation stopped for want of memory, 3 runs: 3 s each on 32 vCPUs (AMD EPYC).", "r²SCAN transmission in our DFT code, 5 runs (504 atoms): 1,357 to 5,743 s each on one H100.", "PBEsol transmission in our DFT code, in which at least one calculation stopped for want of memory, 2 runs: 3 to 5 s each on 32 vCPUs (AMD EPYC).", "PBEsol transmission in our DFT code (504 atoms): 3,417 s on one H100.", "transmission in our DFT code, with no result as it passed its time limit, 3 runs: 7,204 s each on one H100.", "LDA transmission in our DFT code, in which at least one calculation stopped for want of memory, 2 runs: 3 to 13 s each on 32 vCPUs (AMD EPYC, Intel Xeon).", "LDA transmission in our DFT code (504 atoms): 2,241 s on one H100."]}